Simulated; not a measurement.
{"material": "amorphous SiO₂/largely crystalline HfO₂ with an oxide layer of 50% Nb and 50% Ti", "family": "dipole layers between amorphous silica and largely crystalline hafnia", "design": {"dopant": "Nb", "codopant": "Ti", "share": 50}, "added_cations_1e14_per_cm2": {"Nb": 3.63, "Ti": 3.63}, "method": "Learned potentials made this structure. NEP89 quenched the two films, and PET-MAD relaxed them, and then, with every mass set to 25 u, melted the middle of the stack at 5000 K, held it at 3200 K for 4.5 ps, cooled it to 1400 K in 9 ps and then to 100 K, and relaxed it. r²SCAN at 500 eV (PAW, Γ point, dipole correction) then relaxed it for up to 12 steps, towards 0.12 eV/Å. Atoms tagged 0 stayed where the potentials put them, and those tagged 2 moved as one body. The undoped stacks' and crystalline oxides' values were calculated beforehand in the DFT code, with the same PAW files. A threshold shift is the vacuum step of a blank, which is the same stack with a layer of HfO₂, less this stack's.", "check_against_measurements": "This method missed its check: for six elements, differences between mean shifts were 0.32 V off, where 0.25 was allowed and predicting no change gives 0.44. That supports a large change's direction, and not its size. The other quantities are unchecked. No measured shift was compared for Nb. Measured with Ti alone, in other stacks: about +0.25 V for 1 nm of its oxide (Maeng et al., Applied Physics Letters 96, 082905, 2010).", "limits": "There is no silicon channel, gate metal or fixed charge, and the layer was put at the interface by hand. The potentials have no explicit long-range electrostatics. PET-MAD's energies favour large dipoles more than r²SCAN's do, so it probably exaggerates differences between layers. The slab's free faces can set its gap. The melt's height is fixed by an assumed volume for each oxide, which the added thickness mostly repeats.", "note": "This is one small glass. Its step scatters from glass to glass by 0.6 to 1.2 V, depending on the layer, so only the mean of many is a prediction. A state's shares are as the DFT code divides it among the atoms, and another division would give other shares.", "zero_of_the_shifts": "The blank only adds HfO₂ to HfO₂, which should shift nothing, yet its vacuum step lies 0.26 ± 0.05 V from that of the stack with no layer, for an unknown cause. So the zero of these shifts is unsure by about that much, and those from the blank were mostly more negative than the measured ones. This layer's mean shift is negative from the blank and positive from the stack with no layer, so the calculation doesn't show which way it moves a threshold.", "threshold_shift_of_all_cells_V": {"mean": -0.101, "standard_error": 0.06, "cells": 127, "mean_from_the_stack_with_no_layer": 0.162}, "r2SCAN": {"vacuum_step_hafnia_less_silica_eV": -0.947, "slab_gap_eV": 2.817, "highest_filled_state_shares": {"O": 0.95, "Si": 0.0, "Hf": 0.04, "Ti": 0.0, "Nb": 0.0}, "lowest_empty_state_shares": {"O": 0.3, "Si": 0.01, "Hf": 0.01, "Ti": 0.21, "Nb": 0.47}, "threshold_shift_V": -0.32, "largest_force_left_eV_per_angstrom": 0.118, "dopants": {"Nb": {"effective_coordination_number": 5.05, "oxygen_bond_angstrom": 1.959, "share_of_its_oxygens_on_Si": 0.17, "share_of_its_oxygens_on_Hf": 0.56}, "Ti": {"effective_coordination_number": 4.24, "oxygen_bond_angstrom": 1.848, "share_of_its_oxygens_on_Si": 0.47, "share_of_its_oxygens_on_Hf": 0.29}}, "Si_O_Si_bridges": 42, "oxygens_on_one_Si": 12, "O_O_bonds": 0}, "structure_from_the_learned_potentials": {"cell_angstrom": [10.5, 10.5, 29.0], "elements": "O O Si O O O O O O Si Si O Si Si Si O O O Si O O O Si O O O Si Si O O Si O O O Si O Si O O Si O O O O O Si O Si O Si Si O O Si Si Si O O O O O Si O O O O Si Si O O O O Hf O O Hf Hf O O Hf O O O Hf O O O O O O O O O Hf O O O Hf Hf O O Hf O Hf O O Hf O Hf O Hf O O O Hf O Hf Hf O O O O O Hf Hf O Hf Hf Hf Hf O O O O O O Hf O O O O Hf O O O Ti O Ti O O O O O Nb Ti Ti Nb O Nb O Nb O O O O O O O O O", "tags": "01111011100000101111101111100001011011100010001001100011011011101101010121122121111122211211222211222111122221212111122222112112111111221122222211111111111111111111111111", "positions_angstrom": [[4.499, 5.243, 7.859], [2.064, 2.441, 9.352], [7.339, 4.462, 12.422], [8.943, 4.411, 12.576], [2.563, 7.52, 10.729], [5.368, 9.921, 7.689], [6.799, 5.971, 12.15], [9.76, 0.458, 9.324], [9.447, 6.663, 10.721], [0.792, 3.009, 8.51], [7.914, 2.068, 6.235], [8.447, 5.785, 8.369], [2.76, 0.124, 5.495], [0.438, 2.083, 5.725], [8.588, 7.028, 9.371], [2.792, 8.955, 5.082], [0.63, 7.398, 12.613], [9.223, 8.338, 8.641], [9.72, 7.765, 11.919], [7.155, 7.502, 9.914], [1.115, 9.111, 9.229], [0.823, 3.657, 5.34], [4.804, 8.488, 13.096], [6.168, 1.185, 9.673], [6.682, 3.797, 13.803], [8.277, 1.563, 11.158], [1.09, 0.365, 12.678], [3.788, 9.513, 7.883], [1.086, 4.467, 7.791], [6.609, 2.054, 5.23], [2.963, 7.455, 5.912], [5.094, 6.032, 10.234], [4.731, 3.863, 5.605], [6.782, 3.579, 11.172], [4.333, 4.938, 9.404], [4.02, 1.155, 5.077], [3.186, 3.099, 10.282], [9.772, 9.171, 11.115], [5.398, 8.217, 11.611], [8.201, 5.135, 6.912], [9.337, 1.757, 5.482], [6.716, 5.608, 6.343], [0.251, 1.398, 11.722], [8.079, 3.522, 6.94], [2.84, 0.066, 7.114], [6.01, 0.874, 8.105], [4.661, 3.349, 9.599], [5.057, 2.26, 5.763], [9.622, 5.495, 6.142], [9.721, 1.608, 10.477], [6.721, 1.951, 10.99], [3.342, 8.028, 7.39], [1.396, 0.926, 5.035], [5.08, 5.308, 6.33], [2.314, 9.069, 10.316], [7.628, 7.966, 14.322], [7.493, 1.018, 7.426], [1.933, 9.925, 11.639], [3.429, 2.261, 11.603], [1.676, 6.366, 5.929], [2.885, 4.75, 10.2], [6.138, 6.932, 11.013], [10.07, 2.957, 9.598], [4.261, 6.503, 5.532], [3.582, 9.636, 9.497], [8.568, 7.938, 13.013], [0.707, 5.04, 6.279], [10.067, 9.404, 9.522], [0.707, 1.94, 7.307], [2.228, 1.263, 13.47], [5.08, 1.998, 7.376], [5.841, 1.409, 12.233], [9.02, 4.675, 22.426], [3.855, 7.726, 18.24], [0.423, 10.269, 18.163], [3.768, 2.088, 23.532], [7.268, 2.089, 23.534], [5.673, 2.118, 19.84], [5.517, 6.037, 23.907], [7.378, 5.753, 16.716], [3.815, 10.156, 18.364], [1.592, 0.962, 16.105], [6.685, 7.237, 17.954], [2.094, 8.973, 18.401], [0.264, 8.811, 22.15], [9.021, 3.232, 23.956], [3.768, 8.81, 22.147], [1.819, 7.485, 19.741], [0.091, 5.669, 14.667], [3.772, 6.089, 21.948], [9.067, 4.958, 20.36], [1.303, 8.559, 16.58], [7.262, 8.809, 22.149], [9.013, 9.923, 22.433], [7.266, 6.09, 21.948], [9.014, 0.789, 23.906], [8.816, 1.96, 19.141], [0.068, 6.275, 19.854], [5.516, 9.927, 22.436], [7.273, 3.56, 22.14], [2.017, 3.23, 23.95], [0.175, 0.852, 19.791], [3.752, 2.475, 18.237], [5.417, 3.726, 18.603], [2.096, 4.896, 20.312], [0.268, 6.091, 21.947], [5.521, 4.677, 22.425], [5.517, 0.792, 23.912], [0.265, 7.334, 23.536], [9.014, 10.281, 20.403], [3.767, 7.335, 23.536], [5.502, 10.082, 20.242], [9.012, 8.478, 23.961], [5.421, 4.926, 20.298], [7.389, 6.247, 19.842], [1.995, 10.199, 20.25], [10.414, 4.869, 16.482], [0.266, 2.087, 23.53], [2.016, 6.035, 23.903], [3.77, 3.559, 22.138], [2.016, 0.788, 23.903], [0.264, 0.84, 21.947], [0.884, 5.426, 18.159], [7.284, 0.811, 19.878], [7.263, 7.334, 23.537], [3.792, 4.985, 18.367], [2.097, 3.762, 18.512], [2.016, 9.922, 22.431], [0.142, 9.979, 15.942], [3.692, 6.332, 19.837], [0.316, 10.154, 13.914], [0.473, 3.032, 14.44], [9.051, 0.804, 16.447], [0.069, 3.02, 17.558], [3.774, 0.84, 21.949], [2.016, 8.478, 23.959], [3.713, 1.085, 19.757], [5.68, 4.255, 16.451], [7.264, 0.84, 21.95], [0.268, 3.56, 22.136], [5.513, 8.481, 23.965], [2.02, 4.674, 22.425], [9.017, 6.037, 23.905], [5.519, 3.234, 23.951], [5.542, 7.494, 20.094], [2.253, 6.657, 12.283], [8.53, 3.907, 16.177], [4.191, 1.257, 12.948], [5.627, 9.312, 16.558], [3.636, 7.346, 13.319], [7.124, 10.089, 18.281], [4.182, 2.388, 14.648], [4.175, 9.971, 13.206], [7.048, 10.403, 16.298], [8.853, 2.419, 17.317], [0.11, 4.514, 13.36], [5.452, 8.747, 18.614], [6.774, 2.007, 17.038], [6.013, 2.838, 15.263], [6.484, 0.986, 14.842], [2.098, 2.405, 15.17], [2.152, 3.877, 16.323], [6.126, 8.495, 14.024], [1.685, 4.911, 12.543], [9.202, 6.25, 17.145], [8.293, 9.074, 15.401], [7.448, 6.499, 14.902], [7.232, 4.671, 18.502], [8.997, 7.427, 19.744], [1.774, 2.173, 19.754]]}, "structure_after_r2SCAN": {"cell_angstrom": [10.5, 10.5, 29.0], "elements": "O O Si O O O O O O Si Si O Si Si Si O O O Si O O O Si O O O Si Si O O Si O O O Si O Si O O Si O O O O O Si O Si O Si Si O O Si Si Si O O O O O Si O O O O Si Si O O O O Hf O O Hf Hf O O Hf O O O Hf O O O O O O O O O Hf O O O Hf Hf O O Hf O Hf O O Hf O Hf O Hf O O O Hf O Hf Hf O O O O O Hf Hf O Hf Hf Hf Hf O O O O O O Hf O O O O Hf O O O Ti O Ti O O O O O Nb Ti Ti Nb O Nb O Nb O O O O O O O O O", "tags": "01111011100000101111101111100001011011100010001001100011011011101101010121122121111122211211222211222111122221212111122222112112111111221122222211111111111111111111111111", "positions_angstrom": [[4.499, 5.243, 7.859], [2.05, 2.367, 9.329], [7.354, 4.429, 12.431], [8.958, 4.421, 12.603], [2.592, 7.502, 10.874], [5.368, 9.921, 7.689], [6.763, 5.921, 12.178], [9.849, 0.43, 9.334], [9.385, 6.676, 10.757], [0.792, 3.009, 8.51], [7.914, 2.068, 6.235], [8.447, 5.785, 8.369], [2.76, 0.124, 5.495], [0.438, 2.083, 5.725], [8.527, 7.013, 9.399], [2.792, 8.955, 5.082], [0.529, 7.43, 12.7], [9.138, 8.347, 8.694], [9.637, 7.772, 11.964], [7.065, 7.42, 9.92], [1.069, 8.945, 9.311], [0.823, 3.657, 5.34], [4.781, 8.516, 13.154], [6.15, 1.169, 9.674], [6.681, 3.747, 13.793], [8.278, 1.501, 11.113], [1.056, 0.352, 12.699], [3.788, 9.513, 7.883], [1.086, 4.467, 7.791], [6.609, 2.054, 5.23], [2.963, 7.455, 5.912], [4.99, 5.98, 10.303], [4.731, 3.863, 5.605], [6.85, 3.561, 11.148], [4.274, 4.912, 9.397], [4.02, 1.155, 5.077], [3.155, 3.067, 10.25], [9.694, 9.18, 11.164], [5.359, 8.15, 11.687], [8.201, 5.135, 6.912], [9.337, 1.757, 5.482], [6.716, 5.608, 6.343], [0.241, 1.402, 11.743], [8.079, 3.522, 6.94], [2.84, 0.066, 7.114], [6.01, 0.874, 8.105], [4.652, 3.332, 9.618], [5.057, 2.26, 5.763], [9.622, 5.495, 6.142], [9.741, 1.588, 10.473], [6.732, 1.938, 10.978], [3.342, 8.028, 7.39], [1.396, 0.926, 5.035], [5.08, 5.308, 6.33], [2.299, 9.014, 10.358], [7.558, 7.916, 14.372], [7.493, 1.018, 7.426], [1.893, 9.908, 11.655], [3.367, 2.302, 11.625], [1.676, 6.366, 5.929], [2.791, 4.687, 10.088], [6.069, 6.865, 11.05], [10.072, 2.949, 9.602], [4.261, 6.503, 5.532], [3.535, 9.603, 9.497], [8.477, 7.905, 13.053], [0.707, 5.04, 6.279], [10.042, 9.362, 9.573], [0.707, 1.94, 7.307], [2.2, 1.229, 13.5], [5.08, 1.998, 7.376], [5.826, 1.44, 12.223], [8.849, 4.497, 22.469], [3.712, 7.589, 18.289], [0.303, 10.153, 18.175], [3.597, 1.91, 23.575], [7.097, 1.911, 23.577], [5.516, 1.952, 19.858], [5.346, 5.86, 23.95], [7.227, 5.651, 16.737], [3.665, 10.025, 18.399], [1.519, 0.92, 16.117], [6.544, 7.121, 17.985], [1.958, 8.828, 18.418], [0.093, 8.634, 22.193], [8.85, 3.055, 23.999], [3.597, 8.633, 22.19], [1.652, 7.322, 19.744], [0.031, 5.616, 14.722], [3.601, 5.911, 21.991], [8.898, 4.788, 20.392], [1.22, 8.496, 16.564], [7.091, 8.632, 22.192], [8.842, 9.746, 22.476], [7.095, 5.913, 21.991], [8.843, 0.611, 23.949], [8.676, 1.794, 19.19], [-0.093, 6.108, 19.897], [5.345, 9.75, 22.479], [7.102, 3.383, 22.183], [1.846, 3.053, 23.993], [0.015, 0.676, 19.834], [3.581, 2.335, 18.3], [5.257, 3.575, 18.636], [1.918, 4.739, 20.35], [0.098, 5.914, 21.99], [5.35, 4.499, 22.468], [5.346, 0.614, 23.956], [0.094, 7.156, 23.579], [8.85, 10.111, 20.44], [3.596, 7.157, 23.579], [5.357, 9.906, 20.279], [8.841, 8.301, 24.004], [5.259, 4.748, 20.338], [7.231, 6.081, 19.892], [1.834, 10.027, 20.284], [10.267, 4.724, 16.494], [0.096, 1.91, 23.573], [1.845, 5.858, 23.946], [3.6, 3.382, 22.181], [1.845, 0.611, 23.946], [0.093, 0.662, 21.99], [0.704, 5.269, 18.193], [7.135, 0.658, 19.923], [7.092, 7.157, 23.58], [3.63, 4.844, 18.409], [1.921, 3.612, 18.562], [1.845, 9.745, 22.474], [0.068, 9.937, 15.965], [3.527, 6.18, 19.874], [0.261, 10.146, 13.925], [0.465, 3.015, 14.412], [8.932, 0.709, 16.486], [-0.087, 2.897, 17.593], [3.603, 0.662, 21.992], [1.845, 8.3, 24.002], [3.54, 0.933, 19.801], [5.54, 4.126, 16.459], [7.093, 0.663, 21.993], [0.098, 3.383, 22.179], [5.342, 8.304, 24.008], [1.849, 4.497, 22.468], [8.846, 5.86, 23.948], [5.348, 3.057, 23.994], [5.387, 7.329, 20.134], [2.208, 6.769, 12.474], [8.356, 3.763, 16.173], [4.171, 1.301, 12.946], [5.479, 9.211, 16.588], [3.594, 7.445, 13.502], [6.978, 9.95, 18.316], [4.164, 2.37, 14.658], [4.18, 10.013, 13.165], [6.916, 10.278, 16.333], [8.698, 2.29, 17.372], [0.145, 4.523, 13.372], [5.316, 8.606, 18.659], [6.646, 1.886, 17.092], [6.039, 2.777, 15.27], [6.406, 0.908, 14.879], [2.078, 2.354, 15.191], [2.019, 3.791, 16.372], [6.096, 8.546, 14.088], [1.761, 5.004, 12.637], [9.051, 6.101, 17.148], [8.226, 8.981, 15.482], [7.312, 6.451, 14.939], [7.063, 4.546, 18.516], [8.83, 7.254, 19.776], [1.597, 2.011, 19.794]]}, "run_times": ["melt and quench of 2 cells with the learned potential PET-MAD, 64 runs (170 atoms): 3,146 to 6,176 s each on 4 vCPUs (AMD EPYC, Intel Xeon).", "r²SCAN relaxation, 128 runs (170 atoms): 121 to 944 s each on 16 vCPUs (AMD EPYC, Intel Xeon).", "HSE06 single point, 4 runs (170 atoms): 525 to 1,645 s each on 16 vCPUs (AMD EPYC, Intel Xeon)."]}